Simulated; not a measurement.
{"formula": "BiVO4", "space_group": "I4_1/amd", "property": "the thermal expansion, the Grüneisen parameter, and the volume and bulk modulus when warm", "method": {"name": "quasi-harmonic phonons, starting from the crystal as relaxed in r²SCAN", "program": "The DFT code; the learned potential PET-OMAD; the learned potential PET-MAD; the learned potential PET-OMat", "settings": {"functional": "PBEsol", "axes": false}, "run_in": "PBEsol", "in_general": "Phonons at a few wavevectors are calculated with the crystal pulled and pushed, after relaxing it in the chosen functional. Grüneisen's relation gives the expansion, at the volume of 0 K. Further anharmonicity and magnetic disorder are left out. For 50 simple crystals at 300 K, PBEsol and r²SCAN were typically 5–10% off measurement, and one time in ten a quarter off (Adachi, 2009; Corruccini and Gniewek, 1961; others). The DFT code gives the forces and stresses. Our own scripts take the compliance and the phonons by finite differences, and sum over the modes. Learned potentials, on structures that they relaxed, usually guide the choice of wavevectors and swelling.", "caveats": ["Here the full approximation takes each frequency as a straight line in the strain. In our test on seven cubic crystals, a fifth to a third of its rise over the first-order value came from that simplification."]}, "caution": "Some of these results are doubtful; see the notes after them.", "structure": {"origin_choice": 2, "cell": {"a": 7.303, "c": 6.441}, "sites": [["Bi", "4a", 0, 0.75, 0.125], ["V", "4b", 0, 0.25, 0.375], ["O", "16h", 0, 0.0689, 0.2059]], "relaxed_in": "r²SCAN", "starting_structure": "a measured one from the Crystallography Open Database"}, "values": {"mean_linear_thermal_expansion_at_300_K_by_PBEsol_in_10⁻⁶/K": null, "mean_linear_thermal_expansion_from_300_to_1000_K_by_PBEsol_in_10⁻⁶/K": null, "mean_Grüneisen_parameter_at_300_K_by_PBEsol": null, "thermal_pressure_coefficient_at_300_K_by_PBEsol_in_MPa/K": null, "Reuss_bulk_modulus_at_300_K_by_PBEsol_in_GPa": null, "heat_capacity_at_constant_pressure_at_300_K_by_PBEsol_in_J/(K·mol_of_atoms)": null, "volume_at_300_K_with_vibrations_by_PBEsol_in_Å³_per_atom": null, "mean_linear_thermal_expansion_at_300_K_in_the_full_quasi-harmonic_approximation_by_PBEsol_in_10⁻⁶/K": null, "share_of_the_positive_part_of_the_expansion_at_300_K_that_modes_with_a_negative_Grüneisen_parameter_cancel_by_PBEsol_in_%": null}, "notes_on_the_results": {"notes": ["Thermal expansion, quasi-harmonic to first order, in the DFT code with PBEsol, after relaxing the crystal again in that method, to 14.24 Å³ per atom. The calculation is without spin, as the crystal had no moments in r²SCAN. The expansion isn't settled, since some modes change so steeply with strain that the approximation fails by 300 K, as it does near a soft mode or in a very anharmonic crystal. The mode most at fault lies at 74 cm⁻¹, with 46% of its kinetic energy on Bi, and has a Grüneisen parameter of 15.9. Taken at face value it gives a mean linear coefficient of 9.0 × 10⁻⁶/K. The numbers that follow may be far off, and aren't counted as results. The phonons are frozen waves at 3 special wavevectors, in supercells of up to 24 atoms, with the crystal pulled and pushed by up to 0.8%. The wavevectors were chosen by the learned potentials PET-OMAD and PET-MAD, which give 8.5 and 9.9 × 10⁻⁶/K for the mean coefficient, on structures that the potentials relaxed and DFT didn't.", "At 300 K the mean linear coefficient is 9.0 × 10⁻⁶/K. The mean coefficient is 7.0 at 100 K, 8.4 at 200 K, 9.5 at 400 K, 9.7 at 500 K, 10.0 at 700 K, 10.2 at 1000 K and 10.3 at 1300 K, and averages 9.8 from 300 to 1000 K. The modes and the stiffness are kept as at 0 K, so a real crystal's coefficient usually rises further when hot.", "At 300 K the coefficient is the mean Grüneisen parameter, 1.37, times the heat capacity, 2.26 J/(K cm³), over three times the bulk modulus, 113.8 GPa by Reuss's bound, all at the volume that zero-point motion gives at 0 K. The first two multiply to the thermal pressure coefficient, by which the pressure rises at fixed volume: 3.09 MPa/K. The full quasi-harmonic approximation, which lets the crystal soften as it swells, gives 11.0 × 10⁻⁶/K, which differs by over 15%, and so isn't counted as a result. In our test on alkali halides it was, in PBEsol, 30 to 60% above measurement, and in r²SCAN 10 to 25%, while the first-order value was within 10% in both. Here the full approximation takes each frequency as a straight line in the strain. In our test on seven cubic crystals, a fifth to a third of its rise over the first-order value came from that simplification.", "The lowest third of the modes, at 99 cm⁻¹ on average and with 48% of their kinetic energy on Bi, have a Grüneisen parameter of 2.47, and add 6.8 × 10⁻⁶/K to the mean coefficient. For the middle third (249 cm⁻¹, 84% on O) those are 0.54 and 1.3, and for the highest (660 cm⁻¹, 78% on O) 0.63 and 0.9. Each parameter may be off by 0.4 or more.", "Modes with a negative Grüneisen parameter, which stiffen as the crystal swells, take 2.7 × 10⁻⁶/K from the mean coefficient, which is 23% of what the rest adds. They lie at 109 cm⁻¹ on average, with 73% of their kinetic energy on O.", "Zero-point motion changes the static crystal's volume by +0.48%, and warming to 300 K by a further +0.62%, which makes 14.39 Å³ per atom. That takes the bulk modulus from the static crystal's 117.0 GPa to 109.8. The heat capacity at 300 K is 19.5 J/(K·mol of atoms) at constant volume, and 19.7 at constant pressure.", "The calculated modes' frequencies follow, in cm⁻¹ at the volume of 0 K, with each one's Grüneisen parameter under an even pressure in brackets. At q = (1/2, 1/2, 0), which stands for 25.0% of the zone: 2 × 52 (9.35), 2 × 59 (2.02), 2 × 99 (3.14), 2 × 126 (−2.98), 2 × 139 (2.25), 2 × 153 (0.99), 2 × 160 (−0.01), 2 × 204 (2.11), 2 × 223 (2.26), 2 × 275 (−0.33), 2 × 303 (−0.17), 2 × 305 (0.05), 2 × 382 (0.34), 2 × 397 (0.52), 2 × 743 (0.81), 2 × 774 (0.90), 2 × 831 (0.78), 2 × 852 (0.83). At q = (1/2, 0, 1/2), which stands for 50.0% of the zone: 52 (2.91), 58 (7.55), 64 (6.27), 71 (2.43), 90 (−5.40), 107 (9.28), 109 (1.52), 117 (−2.43), 130 (1.26), 131 (1.18), 132 (2.85), 142 (0.79), 160 (−1.40), 195 (1.04), 212 (1.68), 218 (2.07), 232 (1.02), 249 (1.06), 263 (−0.53), 285 (−0.30), 294 (−0.18), 305 (−0.13), 317 (0.05), 322 (0.01), 341 (0.29), 346 (0.51), 397 (0.57), 433 (0.53), 745 (0.93), 745 (0.77), 747 (0.78), 761 (0.89), 797 (0.88), 842 (0.75), 848 (0.76), 890 (0.74). At the zone-boundary point q = (0, 0, 1), which stands for 25.0% of the zone: 2 × 35 (−6.80), 2 × 67 (2.63), 2 × 76 (16), 2 × 79 (6.48), 2 × 135 (−0.06), 2 × 146 (−2.05), 2 × 167 (2.01), 2 × 172 (0.96), 2 × 223 (1.88), 2 × 270 (−0.45), 2 × 279 (−0.51), 2 × 332 (0.16), 2 × 370 (0.45), 2 × 426 (0.55), 2 × 733 (0.83), 2 × 760 (0.75), 2 × 835 (0.91), 2 × 851 (0.80). Here q is in the reciprocal axes of the conventional cell.", "In DFT the crystal is stable at the wavevectors that were calculated, near the volume that zero-point motion gives it, and hasn't been tested elsewhere. It is stable throughout the zone in the learned potentials PET-OMAD, PET-MAD and PET-OMat, on structures that the potentials relaxed and DFT didn't. Left out are defects, melting and other changes of phase, and any anharmonicity beyond the modes' shift with strain."], "on_the_method": {"caveats": ["The full quasi-harmonic approximation, which lets the crystal soften as it swells and here, as a simplification, takes each frequency as a straight line in the strain, gives 11.0 × 10⁻⁶/K, which differs by over 15%, and so isn't counted as a result. In our test on alkali halides it was, in PBEsol, 30 to 60% above measurement, and in r²SCAN 10 to 25%, while the first-order value was within 10% in both."]}}, "run_times": {"this_calculation": ["PBEsol single point, 52 runs: from 4 s (12 atoms, 4×4×4 k-mesh) to 56 s (24 atoms, 60 k-points) on 4 vCPUs, summing to 27 min.", "PBEsol relaxation (12 atoms, 4×4×4 k-mesh, 6 steps): 14 s on 4 vCPUs (Intel Xeon).", "The learned potential PET-OMAD, relaxation, and quasi-harmonic phonons in supercells (12-atom unit cell): 43 s on 4 vCPUs (Intel Xeon).", "The learned potential PET-MAD, relaxation, and quasi-harmonic phonons in supercells (12-atom unit cell): 53 s on 4 vCPUs (Intel Xeon).", "The learned potential PET-OMat, relaxation, and quasi-harmonic phonons in supercells (12-atom unit cell): 69 s on 4 vCPUs (Intel Xeon).", "Together these used 2.0 vCPU-hours."]}}